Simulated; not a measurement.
{"formula": "Sb2S3", "space_group": "C2/m", "property": "a calculation that gave no result", "of": {"calculation": "a search for hops corrected by DFT", "settings": {"ion": "Sb", "by": "vacancy", "directions": 1}}, "method": {"name": "a search for hops corrected by DFT, for the crystal as relaxed in r²SCAN+rVV10", "program": "UPET 0.3.1, and the DFT code"}, "notes": ["The remaining notes are on the crystal's structure and ground state.", "The gap in r²SCAN+rVV10 is typically 20 to 30% too narrow, by our tests."], "caution": "The crystal's structure or ground state is in some doubt; see the notes after the results.", "structure": {"cell": {"a": 14.374, "b": 3.793, "c": 9.482, "beta": 97.82}, "sites": [["Sb", "4i", 0.0068, 0, 0.2928], ["Sb", "4i", 0.2461, 0, 0.6832], ["S", "4i", 0.1509, 0, 0.1715], ["S", "4i", 0.3533, 0, 0.5034], ["S", "4i", 0.4301, 0, 0.1468]], "relaxed_in": "r²SCAN+rVV10", "starting_structure": "a guess, made by putting other elements into another crystal's structure, and relaxing or resizing it with learned potentials"}, "ground_state": {"method": "r²SCAN+rVV10", "program": "dft", "energy_above_hull_meV_per_atom": 41, "magnetic_order": "none"}, "notes_on_the_results": {"notes": ["No barrier is given for Sb by vacancies, since DFT didn't settle the saddle in 10 steps from the learned potential's structure. The search ran in the learned potential PET-MAD, in a supercell of 50 atoms that repeats every 9.5 Å, with the crystal's lattice held. The vacancy is made by removing Sb³⁺, against a uniform background charge. A real vacancy may take a lower charge than that. As the potential relaxes it in this supercell, without DFT, the vacancy can rest in several forms. The lowest turned up only along one of the paths, and is at Sb2 (1 atom of S has moved 1.0 Å). Another, which is 0.19 eV higher, is at Sb2. Another, which is 0.48 eV higher, is at Sb1. In r²SCAN+rVV10, Sb2 is the lowest, and the form that turned up along a path is 0.07 eV higher. As DFT relaxed the form that turned up along a path, an atom moved 0.9 Å, so its energy may be another form's. Energies are counted from the vacancy's lowest form, and the potential's values, in the same supercell, are in brackets. Those values and all of the potential's other figures below come from structures that the potential relaxed and DFT didn't. The potential's figures are counted from its own lowest form, which it puts 0.19 eV below the one that is lowest in r²SCAN+rVV10. The vacancy's hops calculated in r²SCAN+rVV10 are one from Sb2 to Sb2, of 3.79 Å along b, with its saddle at 1.02 eV (1.12); one from Sb2 to Sb2, of 3.97 Å, at 2.37 eV (1.27). DFT's steps broke off before they had settled the saddle at 2.37 eV, so that energy is only the last step's, and is no result. The potential's own energies, on structures that it relaxed and DFT didn't, give 1.12 eV in this supercell. Taken as they stand, DFT's give a path along b at 1.02 eV. That figure comes from a run that broke down, so it is no result. The potential's own figures are also in doubt, since the vacancy's forms shift against each other by 0.49 eV between supercells of 50 and 300 atoms. Within one search, any second potential only recalculates the energies, with no atom moved, and its figures aren't given here.", "The remaining notes are on the crystal's structure and ground state.", "Started from a learned potential's guess instead, DFT relaxes the crystal into another form, with space group C2/m and 24.91 Å³ per atom, which is 13 meV per atom lower.", "The crystal lies 41 meV per atom above another structure of this formula, one from the Materials Project in space group Pnma."]}, "run_times": {"this_calculation": ["The learned potential PET-MAD, relaxations and nudged elastic bands for a vacancy's hops, then single points of the smaller cell in PET-OMat (49 atoms, at least 9 paths, minima and saddles relaxed again with 299 atoms): 49 min on 16 vCPUs (Intel Xeon).", "The learned potential PET-MAD, finite-difference Hessian to precondition DFT's steps, 4 runs (49 atoms): 32 to 37 s each on 4 vCPUs (AMD EPYC), summing to 2.2 min.", "r²SCAN+rVV10 single point, 27 runs (49 atoms, 1 k-point, charged cell): 14 to 20 s each on 4 vCPUs (AMD EPYC), summing to 7.6 min.", "Together these used 14 vCPU-hours."]}}